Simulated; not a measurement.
{"formula": "C30H32N2", "space_group": "P-1", "property": "orbital make-up of the electronic states", "method": {"name": "r²SCAN+rVV10, with Löwdin's projections of the states", "program": "our DFT code", "known_error": "In our tests on 61 crystals, our DFT code and VASP agreed within 0.05 eV on a centre and 1 point on a share nine times in ten, but another choice of orbitals often changes a share by 10 to 60% of itself, and typically moves a centre by 0.1 eV, or by 0.3 for an early metal's d and 0.7 for a metal's p."}, "notes": ["Our DFT code projects the states on free atoms' orbitals, made orthogonal by Löwdin's method, and our own script averages over energy, so counts and shares are approximate.", "A shell's centre is the mean energy of the middle 80% of its filled states, over all its element's atoms, and its marks are the means around their 10% and 90% points. Its count includes its share of the bonds, so a formally empty shell has one too.", "What a shell has below the lowest energy that is counted, as in the 2s bands of N, O and F, is left out, so its count can be short.", "Energies are from the valence-band top, and states are counted down to −12 eV. A shell may have gaps between its marks, so its centre is a mean and needn't be a level. Weight in a distant band can pull a mark far out, and the centre too.", "The shares of the highest filled and the lowest empty state are means over any states that are degenerate with them. Those within 0.3 eV can differ, since a flatter band nearby can outweigh that state.", "The rest of the states lies in shells that aren't named, such as most elements' outer s, or in no orbital, as between the atoms.", "The remaining notes are on the crystal's structure and ground state.", "In a crystal of molecules, the gap in r²SCAN+rVV10 was typically 35 to 45% narrower than by G₀W₀ in our tests."], "structure": {"cell": {"a": 5.576, "b": 9.653, "c": 10.861, "alpha": 100.24, "beta": 100.88, "gamma": 90.48}, "sites": [["C", "2i", 0.0457, 0.3622, 0.2964], ["C", "2i", 0.0523, 0.4664, 0.2235], ["C", "2i", 0.1222, 0.4313, 0.7783], ["C", "2i", 0.1314, 0.997, 0.5349], ["C", "2i", 0.1353, 0.6412, 0.6311], ["C", "2i", 0.138, 0.7505, 0.5485], ["C", "2i", 0.2563, 0.062, 0.8917], ["C", "2i", 0.2894, 0.172, 0.9956], ["C", "2i", 0.3053, 0.4351, 0.7077], ["C", "2i", 0.3113, 0.5397, 0.6353], ["C", "2i", 0.3446, 0.7491, 0.063], ["C", "2i", 0.4002, 0.9171, 0.7057], ["C", "2i", 0.4234, 0.0445, 0.8098], ["C", "2i", 0.3778, 0.8596, 0.167], ["C", "2i", 0.4897, 0.2667, 0.0188], ["H", "2i", -0.0321, 0.7383, 0.4783], ["H", "2i", 0.1183, 0.3496, 0.8347], ["H", "2i", 0.1022, -0.013, 0.874], ["H", "2i", 0.1818, 0.2823, 0.298], ["H", "2i", 0.1592, 0.1836, 0.059], ["H", "2i", 0.1946, 0.4683, 0.168], ["H", "2i", 0.1938, 0.0997, 0.5934], ["H", "2i", 0.2509, 0.9739, 0.464], ["H", "2i", 0.1889, 0.6753, 0.0449], ["H", "2i", 0.2874, 0.73, 0.494], ["H", "2i", 0.246, 0.8729, 0.2298], ["H", "2i", 0.4442, 0.3572, 0.7103], ["H", "2i", 0.4567, 0.5441, 0.5824], ["H", "2i", 0.4289, 0.8246, 0.7513], ["H", "2i", 0.5184, 0.3524, 0.1002], ["H", "2i", 0.4522, 0.0788, 0.3488], ["N", "2i", 0.1606, 0.8948, 0.6206]], "relaxed_in": "r²SCAN+rVV10", "starting_structure": "a measured one from the Crystallography Open Database"}, "values": {"filled_shells": {"C 2p": {"electrons_per_atom": 2.9, "centre_eV": -4.82, "lower_mark_eV": -9.2, "upper_mark_eV": -1.2}, "H 1s": {"electrons_per_atom": 0.7, "centre_eV": -5.6, "lower_mark_eV": -9.6, "upper_mark_eV": -2.7}, "N 2p": {"electrons_per_atom": 3.3, "centre_eV": -3.54, "lower_mark_eV": -7.9, "upper_mark_eV": -0.1}}, "shares_within_0.3_eV_of_the_valence_band_top_percent": {"N 2p": 62, "H 1s": 19, "C 2p": 11, "the rest": 8}, "shares_within_0.3_eV_of_the_conduction_band_bottom_percent": {"C 2p": 87, "H 1s": 3, "N 2p": 1, "the rest": 9}, "shares_of_the_highest_filled_state_percent": {"N 2p": 59, "H 1s": 19, "C 2p": 15, "the rest": 8}, "shares_of_the_lowest_empty_state_percent": {"C 2p": 85, "H 1s": 4, "the rest": 10}}, "ground_state": {"method": "r²SCAN+rVV10", "program": "our DFT code", "energy_above_hull_meV_per_atom": 152, "magnetic_order": "none"}, "notes_on_the_results": {"notes": ["The remaining notes are on the crystal's structure and ground state.", "Its volume ends 8% smaller than in the measured structure from which it began. The calculation leaves out thermal and zero-point expansion."]}, "run_times": {"this_property": ["Our DFT code, r²SCAN+rVV10 single point with density of states (64 atoms, 45 k-points, 360-point k-mesh for the density of states): 3.1 min on 16 vCPUs (Intel Xeon)."]}}